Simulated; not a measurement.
{"formula": "Ba5Sr5Ca2", "space_group": "C2/m", "property": "Bader charges", "method": {"name": "r²SCAN, with Bader's analysis of the density", "program": "our DFT code", "known_error": "In our tests on over 100 crystals, our DFT code's and VASP's mean charges of an element differed by 0.01 e in the median, and by about 0.3 e at most, in perchlorates, where our DFT code's match a calculation with all the electrons."}, "notes": ["Sites are numbered by element in the order of the structure's list, and are given only where an element's atoms differ by 0.05 e or more.", "A Bader charge is not an oxidation state: in a salt it's usually smaller, and in an alloy it also counts how the atoms share the space.", "Our own script averages the atoms' charges, and gives any maximum of the density on a bond between two like atoms of a non-metal or metalloid to those atoms.", "Electrons between the atoms, as in an electride, count as an atom's unless the density has a maximum there."], "caution": "The crystal's structure or ground state is in some doubt; see the notes after the results.", "structure": {"cell": {"a": 15.01, "b": 6.792, "c": 14.432, "beta": 110.16}, "sites": [["Ba", "2a", 0, 0, 0], ["Ba", "4i", 0.0819, 0, 0.7501], ["Ba", "4i", 0.1697, 0, 0.5001], ["Sr", "2d", 0, 0.5, 0.5], ["Sr", "4i", 0.2455, 0, 0.2469], ["Sr", "4i", 0.3359, 0, 0.0002], ["Ca", "4i", 0.4133, 0, 0.7511]], "relaxed_in": "r²SCAN", "starting_structure": "a calculated one from the Alexandria database"}, "values": {"mean_charges_e": {"Ba": 0.3, "Sr": 0.1, "Ca": -1.0}, "charges_of_unlike_sites_e": {"Ba1": 0.32, "Ba2": 0.38, "Ba3": 0.22, "Sr1": 0.17, "Sr2": 0.07, "Sr3": 0.09}, "mean_basin_volumes_Å3": {"Ba": 54.0, "Sr": 54.4, "Ca": 74.2}}, "ground_state": {"method": "r²SCAN", "program": "our DFT code", "energy_above_hull_meV_per_atom": 25, "magnetic_order": "antiferromagnetic"}, "notes_on_the_results": {"notes": ["The remaining notes are on the crystal's structure and ground state.", "Only some starts reach its moments, and DFT often gives such a metal moments that the real one lacks, so this one's may not be real.", "In its magnetic order, a distortion strains the crystal by up to 1.7% and shifts atoms by up to 0.05 Å, which is averaged out in the structure that is given."]}, "run_times": {"this_property": ["Our DFT code, r²SCAN single point with Bader charges, with its SCF unconverged (24 atoms, 96 k-points, spin-polarised): 20 min on 16 vCPUs (AMD EPYC).", "Our DFT code, r²SCAN single point with Bader charges (24 atoms, 96 k-points, spin-polarised): 27 min on 32 vCPUs (AMD EPYC).", "Together these used 20 vCPU-hours."]}}